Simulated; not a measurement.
{"formula": "Au8InGa2", "space_group": "C2/m", "property": "Bader charges", "method": {"name": "r²SCAN, with Bader's analysis of the density", "program": "our DFT code", "known_error": "In our tests on over 100 crystals, our DFT code's and VASP's mean charges of an element differed by 0.01 e in the median, and by about 0.3 e at most, in perchlorates, where our DFT code's match a calculation with all the electrons."}, "notes": ["Sites are numbered by element in the order of the structure's list, and are given only where an element's atoms differ by 0.05 e or more.", "A Bader charge is not an oxidation state: in a salt it's usually smaller, and in an alloy it also counts how the atoms share the space.", "Our own script averages the atoms' charges, and gives any maximum of the density on a bond between two like atoms of a non-metal or metalloid to those atoms.", "Electrons between the atoms, as in an electride, count as an atom's unless the density has a maximum there.", "The values leave out spin–orbit coupling."], "values": {"mean_charges_e": {"Au": -0.3, "In": 0.87, "Ga": 0.77}, "charges_of_unlike_sites_e": {"Au1": -0.21, "Au2": -0.28, "Au3": -0.39, "Au4": -0.32}, "mean_basin_volumes_Å3": {"Au": 19.7, "In": 17.1, "Ga": 12.2}}, "structure": {"cell": {"a": 16.231, "b": 3.743, "c": 6.788, "beta": 104.65}, "sites": [["Au", "4i", 0.0808, 0, 0.4249], ["Au", "4i", 0.1761, 0, 0.9526], ["Au", "4i", 0.3215, 0, 0.7237], ["Au", "4i", 0.448, 0, 0.2674], ["In", "2a", 0, 0, 0], ["Ga", "4i", 0.2957, 0, 0.3293]], "relaxed_in": "r²SCAN", "starting_structure": "a calculated one from the Alexandria database"}, "ground_state": {"method": "r²SCAN", "program": "our DFT code", "energy_above_hull_meV_per_atom": 29, "magnetic_order": "none"}, "run_times": {"this_property": ["Our DFT code, r²SCAN single point with Bader charges (11 atoms, 450 k-points): 17 s on 16 vCPUs (AMD EPYC)."]}}